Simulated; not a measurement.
{"reaction": "[AlF₅(H₂O)]²⁻ + F⁻ ⇌ [AlF₆]³⁻ + H₂O", "what": "Binding of F⁻, to give Al(III) with 6 × fluoride, at a net charge of −3", "ligand": {"name": "fluoride", "as_a_neutral_molecule": "HF", "SMILES_without_its_movable_protons,_and_with_its_donors_numbered": "[F-:1]"}, "about": "An equilibrium in water at 25 °C and infinite dilution, of the sort that decides what wet etches, cleans and polishes dissolve and keep in solution. A complex here has one central atom, and is given in its lowest form found, with whatever number of bound waters that has. Ions and ligands are crossed to fill series, so many of these species would really precipitate, polymerise or react further, or form too slowly to be seen, and none of that is considered.", "series": ["Binding of F⁻, to give M(III) with 6 × fluoride, at a net charge of −3", "Binding of L, with a charge of −1, to give Al(III) with 6 × L, at a net charge of −3", "Binding of F⁻, to give Al(III) with n × fluoride, at a net charge of +3 − n"], "method": {"solvent": "There are two models of the water, both inside a continuum. The fuller one gives each solute 12 explicit outer waters, beyond any that are bound to its centre. The other has no outer waters. The continuum has no hydrogen bonds, and hydrates small or highly charged ions too weakly, so without outer waters a reaction that neutralises charge is often too favourable by many powers of ten.", "structures": "The learned potential OrbMol-v2, with a cheap continuum and corrections from DFT, searched the number of bound waters, the donors, the protons' places, the shape and the conformation. The lowest forms were then relaxed in B3LYP-D4 by PySCF, in C-PCM water with SMD's radii, with def2-SVP on H to F, def2-TZVP on heavier atoms (less the main groups' f functions), and diffuse functions on N, chalcogens and halogens. They were ranked by their free energy in ωB97M-V, the main method, less 8 kJ/mol for each bound water, which is our estimate of its gain from outer waters. The lowest was given outer waters, as were any close second and any likely form with one or two more bound waters, which may last only among outer ones. The lowest of those was then taken, by that method and the potential's vibrations, or by DFT's own where those were in doubt. It's used in every method. The model with no outer waters uses the form from which that cluster was begun, which needn't be its own lowest. Except under its clusters, a species is described below as it is with no outer waters.", "outer_waters": "The learned potential searched about 250 arrangements of the outer waters on that form, and B3LYP-D4 relaxed the whole of the likeliest cluster in which the solute keeps its protons and ligands. Its vibrations are from one-sided differences of DFT's forces, less the potential's estimate of their anharmonic error. A solute X has the chemical potential of X(H₂O)₁₂, less that of (H₂O)₁₂ at a twelfth of the liquid's concentration. One minimum so stands for the liquid's many arrangements. Bound waters may come off as it relaxes, which leaves more than 12 outer ones, and those further ones are subtracted at water's own chemical potential. The solute's conformation isn't searched again among the waters, so it may keep an inner hydrogen bond that they would really open. A free ligand, or an ion with only water's ligands, usually has the mean of two or three independent searches. Any CCSD(T) value with outer waters is ωB97M-V's, plus what CCSD(T) changes in the reaction without them, in which each proton is for this counted as H₃O⁺ less H₂O. There is none if a species has another form among the waters.", "free_energies": "All methods share the terms for nuclear motion: a rigid rotor with B3LYP-D4's unscaled harmonic vibrations, from differences of its forces, with Grimme's free-rotor entropy for modes under about 100 cm⁻¹. Small imaginary wavenumbers, which waters' nearly free turns often give, count as real. The terms include the spin's multiplicity and the symmetry number, which for a complex and its clusters is that of its donors on the nearest ideal polyhedron, halved if it's chiral and its ligand isn't. A linear complex has the whole molecule's, if that is larger. Other forms, conformers and orbital degeneracy aren't counted. Solutes are at 1 mol/L, and water is the pure liquid.", "further_searches": "The outer waters of [AlF₅(H₂O)]²⁻ were searched three more times than usual, since its first result was in doubt, and it has the mean of the clusters that are given below.", "energies": "Final energies are single points by PySCF, in the def2-TZVPD basis with density fitting, in SMD's continuum of water at 25 °C, with SMD18's radii for Br and I and at least 2 Å for each metal. Elements past Kr have def2's scalar-relativistic core potentials, and there is no other relativity, no spin–orbit coupling and no counterpoise correction. The second continuum is C-PCM, with 1.2 times the van der Waals radii (1.32 Å for H, and at least 2.4 Å for metals) and no surface tensions. The values in a vacuum are on the same structures. There most ions with two or more negative charges don't bind their last electrons, which only the basis holds in.", "water": "With outer waters, a water molecule's chemical potential is the step from (H₂O)₁₂ to (H₂O)₁₃, by the means of about 16 searches of each. Without them, it's that of one molecule in the continuum, at 55.34 mol/L.", "properties": "Charges, spins and Wiberg's bond orders are of ωB97M-V's orbitals in SMD, in intrinsic atomic orbitals that are built on the free atoms' Hartree–Fock orbitals. The frontier levels are that calculation's too, where the lowest empty one is often a diffuse state, and the dipole is about the centre of mass.", "tests": "Of 464 species that were searched again with twice the starts, 13 came out over 14 kJ/mol lower with outer waters, which is 2.5 powers of ten in a constant, and 13 as much higher. The largest fall was 25 kJ/mol. Of 925 searches of outer waters on ions that had several, 1 ended over 25 kJ/mol above their middle one, or the lower of two. Such a stray is left out, but wouldn't be noticed in a complex with a ligand, which nearly always has only one. In 189 reactions with no outer waters, ωB97M-V/def2-QZVPPD was 2.9 kJ/mol from the main method on average (4.2% of their free energies' mean size). In 189 reactions with no outer waters, ωB97M-V by Psi4 was 0.9 kJ/mol from the main method on average (1.3% of their free energies' mean size).", "runs": "The runs below include those on rival forms, whose warnings needn't apply to the forms that are used."}, "results": [{"model": "with 12 outer waters", "equation": "[AlF₅(H₂O)]²⁻ + F⁻ ⇌ [AlF₆]³⁻ + H₂O", "known_error": "Against 553 binding constants that were measured, or follow from measured constants, ωB97M-V's values with 12 outer waters were 2.5 powers of ten off on average (50% of their mean size), with a mean error of +1.8. The other methods' average misses were: PBE0-D3(BJ) 3.3, r²SCAN-D4 2.9, CCSD(T) 2.5 (on 131). Between like-charged cases that differ only in the ion or the ligand, the 2741 changes were off by 67% of their measured mean size, and 92% of the 1754 of a power of ten or more had the right sign. Within one oxidation state, the 2708 changes were off by 67% of their measured mean size, and 92% of the 1736 of a power of ten or more had the right sign. The check of ωB97M-V, whose marks were 2 powers of ten, 50% and 85%, was missed. For the 270 with a ligand that we class, like this one, as binding by one donor, the mean error was +0.3, with a standard deviation of 1.9. For the 10 with this ion, the mean error was +3.8, with a standard deviation of 4.7. For the 44 with this ligand, the mean error was +0.1, with a standard deviation of 1.5. Too few have this case's charges to give an error for those.", "scatter": "Independent searches of one solute's outer waters scatter by about 6 kJ/mol, which here is a standard deviation of about 1.3 in the value.", "log₁₀ K of binding": {"ωB97M-V": -0.6, "PBE0-D3(BJ)": -1.9, "r²SCAN-D4": -1.5}, "agreement": "The 3 methods agree in sign, and span 1.3. They share the structures and the model of the water, whose errors aren't in that spread."}, {"model": "with no outer waters", "equation": "[AlF₅(H₂O)]²⁻ + F⁻ ⇌ [AlF₆]³⁻ + H₂O", "known_error": "Against 553 binding constants that were measured, or follow from measured constants, ωB97M-V's values with no outer waters were 9.3 powers of ten off on average (185% of their mean size), with a mean error of +9.3. The other methods' average misses were: PBE0-D3(BJ) 10.0, r²SCAN-D4 10.1, LC-ωPBE-D3(BJ) 10.4, CCSD(T) 9.1 (on 188). Between like-charged cases that differ only in the ion or the ligand, the 2741 changes were off by 121% of their measured mean size, and 93% of the 1754 of a power of ten or more had the right sign. Within one oxidation state, the 2708 changes were off by 120% of their measured mean size, and 93% of the 1736 of a power of ten or more had the right sign. The check of ωB97M-V, whose marks were 2 powers of ten, 50% and 85%, was missed. For the 270 with a ligand that we class, like this one, as binding by one donor, the mean error was +6.9, with a standard deviation of 5.1. For the 10 with this ion, the mean error was +20.4, with a standard deviation of 11.9. For the 44 with this ligand, the mean error was +14.4, with a standard deviation of 3.7. Too few have this case's charges to give an error for those.", "log₁₀ K of binding": {"ωB97M-V": 5.4, "PBE0-D3(BJ)": 5.0, "r²SCAN-D4": 5.9, "LC-ωPBE-D3(BJ)": 4.9}, "agreement": "The 4 methods agree in sign, and span 1.0, or 19% of ωB97M-V's value. They share the structures and the model of the water, whose errors aren't in that spread.", "in_another_continuum": {"ωB97M-V in C-PCM": 4.1}}], "free_energy's_parts_kJ_per_mol": {"ωB97M-V energy in a vacuum": 640.2, "ωB97M-V SMD solvation": -674.9, "B3LYP-D4 nuclear motion, with spin and symmetry": 3.7, "total with no outer waters": -30.9, "ωB97M-V change to the model with outer waters": 34.3, "total with 12 outer waters": 3.4}, "species": [{"species": "[AlF₅(H₂O)]²⁻", "spin": "singlet", "coordination_number": 6, "shape": "octahedral", "opposite_each_other": ["F and F", "F and F", "F and H₂O"], "bonds_to_the_centre": [{"donor": "F", "B3LYP-D4_lengths_Å": [1.794, 1.811, 1.812, 1.818, 1.819], "ωB97M-V_bond_orders": [0.46, 0.43, 0.43, 0.43, 0.43]}, {"donor": "H₂O", "B3LYP-D4_lengths_Å": [2.186], "ωB97M-V_bond_orders": [0.23]}], "ωB97M-V_charges_e": {"Al": 1.5, "F, on average": -0.73, "H₂O": 0.13}, "most_positive_proton": {"on": "O", "ωB97M-V_charge_e": 0.423, "B3LYP-D4_bond_length_Å": 0.971}, "ωB97M-V_levels_eV": {"highest filled": -10.733, "lowest empty": 0.831}, "ωB97M-V_dipole_D": 7.82, "ωB97M-V_SMD_solvation_energy_kJ_per_mol": -954.4, "B3LYP-D4_zero_point_energy_kJ_per_mol": 91.3, "symmetry_number": 4, "searched": {"relaxations by the learned potential": 352, "constitutions ranked by DFT": 5, "forms that DFT began to relax": 7}, "other_forms": [{"form": "[AlF₅]²⁻", "spin": "singlet", "shape": "trigonal bipyramidal", "donors": {"F": 5}, "free_energy_above_it_with_no_outer_waters_kJ_per_mol": {"ωB97M-V": -16.8, "PBE0-D3(BJ)": -23.1, "r²SCAN-D4": -14.9, "LC-ωPBE-D3(BJ)": -21.7}}], "forms_compared_with_outer_waters": {"about": "Each is from its own search, and as DFT left it. Their free energies are by ωB97M-V and the learned potential's vibrations, and are unsure by about 10 kJ/mol. ", "forms": [{"form": "[AlF₅(H₂O)]²⁻", "spin": "singlet", "shape": "octahedral", "donors": {"F": 5, "H₂O": 1}, "free_energy_kJ_per_mol": 0}, {"form": "[AlF₅]²⁻", "spin": "singlet", "shape": "trigonal bipyramidal", "donors": {"F": 5}, "free_energy_kJ_per_mol": 6}]}, "its_clusters_with_outer_waters": [{"hydrogen_bonds_given_to_the_outer_waters": 2, "hydrogen_bonds_taken_from_them": 8, "ωB97M-V_charge_on_them_e": -0.35, "B3LYP-D4_bonds_to_the_centre_Å": {"F": [1.801, 1.808, 1.827, 1.834, 1.842], "H₂O": [2.009]}, "ωB97M-V_chemical_potential_less_that_with_no_outer_waters_kJ_per_mol": -53.6}, {"hydrogen_bonds_given_to_the_outer_waters": 2, "hydrogen_bonds_taken_from_them": 9, "ωB97M-V_charge_on_them_e": -0.39, "B3LYP-D4_bonds_to_the_centre_Å": {"F": [1.798, 1.818, 1.826, 1.833, 1.837], "H₂O": [1.994]}, "ωB97M-V_chemical_potential_less_that_with_no_outer_waters_kJ_per_mol": -66.4}, {"hydrogen_bonds_given_to_the_outer_waters": 2, "hydrogen_bonds_taken_from_them": 7, "ωB97M-V_charge_on_them_e": -0.3, "B3LYP-D4_bonds_to_the_centre_Å": {"F": [1.805, 1.809, 1.818, 1.841, 1.845], "H₂O": [1.993]}, "ωB97M-V_chemical_potential_less_that_with_no_outer_waters_kJ_per_mol": -67.7}, {"hydrogen_bonds_given_to_the_outer_waters": 2, "hydrogen_bonds_taken_from_them": 9, "ωB97M-V_charge_on_them_e": -0.39, "B3LYP-D4_bonds_to_the_centre_Å": {"F": [1.801, 1.829, 1.83, 1.833, 1.834], "H₂O": [1.974]}, "ωB97M-V_chemical_potential_less_that_with_no_outer_waters_kJ_per_mol": -70.0}]}, {"species": "F⁻", "spin": "singlet", "ωB97M-V_most_negative_donor's_charge_e": -1.0, "ωB97M-V_levels_eV": {"highest filled": -10.196, "lowest empty": 3.901}, "ωB97M-V_dipole_D": 0.0, "ωB97M-V_SMD_solvation_energy_kJ_per_mol": -358.7, "B3LYP-D4_zero_point_energy_kJ_per_mol": 0.0, "symmetry_number": 1, "its_clusters_with_outer_waters": [{"hydrogen_bonds_given_to_the_outer_waters": 0, "hydrogen_bonds_taken_from_them": 5, "ωB97M-V_charge_on_them_e": -0.36, "ωB97M-V_chemical_potential_less_that_with_no_outer_waters_kJ_per_mol": -73.5}, {"hydrogen_bonds_given_to_the_outer_waters": 0, "hydrogen_bonds_taken_from_them": 4, "ωB97M-V_charge_on_them_e": -0.35, "ωB97M-V_chemical_potential_less_that_with_no_outer_waters_kJ_per_mol": -68.4}, {"hydrogen_bonds_given_to_the_outer_waters": 0, "hydrogen_bonds_taken_from_them": 4, "ωB97M-V_charge_on_them_e": -0.33, "ωB97M-V_chemical_potential_less_that_with_no_outer_waters_kJ_per_mol": -70.5}]}, {"species": "[AlF₆]³⁻", "spin": "singlet", "coordination_number": 6, "shape": "octahedral", "bonds_to_the_centre": [{"donor": "F", "B3LYP-D4_lengths_Å": [1.852, 1.852, 1.852, 1.852, 1.853, 1.853], "ωB97M-V_bond_orders": [0.41, 0.41, 0.41, 0.41, 0.41, 0.41]}], "ωB97M-V_charges_e": {"Al": 1.47, "F, on average": -0.74}, "ωB97M-V_levels_eV": {"highest filled": -10.406, "lowest empty": 1.109}, "ωB97M-V_dipole_D": 0.0, "ωB97M-V_SMD_solvation_energy_kJ_per_mol": -1957.1, "B3LYP-D4_zero_point_energy_kJ_per_mol": 30.6, "B3LYP-D4_symmetric_stretch_of_the_bonds_to_the_centre_cm⁻¹": 472, "symmetry_number": 24, "searched": {"relaxations by the learned potential": 352, "constitutions ranked by DFT": 2, "forms that DFT began to relax": 2}, "B3LYP-D4_harmonic_wavenumbers_cm⁻¹": "176 181 190 288 291 295 317 320 350 353 357 472 508 510 512", "B3LYP-D4_atoms_Å": "Al 0.000 0.000 0.000; F -1.529 1.041 -0.086; F -0.534 -0.648 1.652; F 0.533 0.648 -1.651; F 0.897 1.387 0.837; F -0.898 -1.387 -0.837; F 1.529 -1.040 0.087", "its_clusters_with_outer_waters": [{"hydrogen_bonds_given_to_the_outer_waters": 0, "hydrogen_bonds_taken_from_them": 11, "ωB97M-V_charge_on_them_e": -0.7, "B3LYP-D4_bonds_to_the_centre_Å": {"F": [1.816, 1.839, 1.84, 1.842, 1.842, 1.845]}, "ωB97M-V_chemical_potential_less_that_with_no_outer_waters_kJ_per_mol": -110.0}], "the_first_cluster's_B3LYP-D4_atoms_Å": "Al 0.000 0.000 0.000; F -1.661 0.799 0.074; F -0.326 -0.695 1.674; F 0.263 0.713 -1.649; F 0.778 1.470 0.784; F -0.726 -1.510 -0.766; F 1.643 -0.825 -0.054; O 0.286 3.870 -0.272; H 0.526 3.000 0.128; H -0.687 3.793 -0.398; O 2.441 -1.787 -2.421; H 2.865 -2.627 -2.192; H 2.131 -1.424 -1.559; O 2.637 0.934 2.691; H 1.979 1.144 1.991; H 2.383 0.032 2.979; O -2.791 -1.466 -2.447; H -2.592 -0.600 -2.865; H -2.017 -1.581 -1.847; O 1.339 3.853 -2.809; H 1.606 4.766 -2.988; H 0.964 3.877 -1.892; O -1.771 1.026 -3.296; H -1.396 1.020 -4.189; H -0.991 0.932 -2.690; O -3.882 -0.702 0.087; H -3.754 -1.073 -0.811; H -3.108 -0.095 0.159; O 1.943 -3.275 1.046; H 1.025 -3.613 0.951; H 1.892 -2.389 0.621; O 1.512 -1.624 3.343; H 0.768 -1.254 2.810; H 1.849 -2.320 2.741; O -0.787 -3.853 0.483; H -1.415 -3.570 1.178; H -0.730 -3.035 -0.067; O -2.510 -2.192 2.109; H -3.109 -1.822 1.425; H -1.708 -1.628 2.018; O -2.417 3.237 -0.593; H -2.977 3.561 0.128; H -2.180 2.311 -0.337"}], "run_times": ["a search by a learned potential (OrbMol-v2, with a cheap continuum), with single points by B3LYP-D4 in C-PCM water in PySCF, 3 runs (3 to 9 atoms): 18 to 63 s each on 8 vCPUs (AMD EPYC).", "relaxation of the likeliest forms by B3LYP-D4 in C-PCM water, in PySCF, 4 runs (3 to 9 atoms): 17 to 281 s each on 4 vCPUs (AMD EPYC).", "a search by a learned potential (OrbMol-v2, with a cheap continuum), with single points and forces by B3LYP-D4 in C-PCM water in PySCF, 2 runs (7 to 9 atoms): 53 to 60 s each on 8 vCPUs (AMD EPYC).", "vibrations by B3LYP-D4 in C-PCM water, in PySCF, 4 runs (3 to 9 atoms): 5 to 110 s each on 4 vCPUs (AMD EPYC).", "def2-TZVPD single points in PySCF, in four functionals in SMD water, and in ωB97M-V also in C-PCM and a vacuum, 8 runs (1 to 9 atoms): 8 to 156 s each on 4 vCPUs (AMD EPYC, Intel Xeon).", "a search of outer waters by a learned potential (OrbMol-v2, with a cheap continuum), 9 runs (37 to 45 atoms): 409 to 977 s each on 32 vCPUs (AMD EPYC).", "relaxation with outer waters by B3LYP-D4 in C-PCM water, in PySCF, 9 runs (37 to 45 atoms): 219 to 865 s each on 16 vCPUs (AMD EPYC, Intel Xeon).", "def2-TZVPD single points in PySCF, in three functionals in SMD water, 6 runs (42 to 45 atoms): 579 to 798 s each on 16 vCPUs (AMD EPYC, Intel Xeon).", "vibrations with outer waters by B3LYP-D4 in C-PCM water, in PySCF, 8 runs (37 to 45 atoms): 590 to 2,324 s each on 32 vCPUs (AMD EPYC, Intel Xeon).", "single point by B3LYP-D4 in C-PCM water, in PySCF (1 atoms): 10 s on 4 vCPUs (AMD EPYC).", "def2-TZVPD single points in PySCF, in three functionals in SMD water, 3 runs (37 atoms): 510 to 528 s each on 8 vCPUs (AMD EPYC)."]}